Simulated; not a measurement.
{"material": "amorphous SiO₂/largely crystalline HfO₂ with an oxide layer of Li, at 3.6×10¹⁴ cations/cm²", "family": "thinner and thicker dipole layers between amorphous silica and largely crystalline hafnia", "design": {"dopant": "Li", "codopant": null, "share": 50, "cations": 4}, "added_cations_1e14_per_cm2": {"Li": 3.63}, "method": "Learned potentials made this structure. NEP89 quenched the two films, and PET-MAD relaxed them, and then, with every mass set to 25 u, melted the middle of the stack at 5000 K, held it at 3200 K for 4.5 ps, cooled it to 1400 K in 9 ps and then to 100 K, and relaxed it. r²SCAN at 500 eV (PAW, Γ point, dipole correction) then relaxed it for up to 12 steps, towards 0.12 eV/Å. Atoms tagged 0 stayed where the potentials put them, and those tagged 2 moved as one body. The undoped stacks' and crystalline oxides' values were calculated beforehand in the DFT code, with the same PAW files. A threshold shift is the vacuum step of a blank, which is the same stack with a layer of HfO₂, less this stack's. The blank's layer has as many cations as this one. What HSE06 adds to the blank is taken from a blank with eight. No cell was tested for whether bonds still join the silica to the hafnia.", "check_against_measurements": "At this dose the method failed its check. With La, Al and Y, mean shifts from the blank were 0.165 V off, where predicting no shift gives 0.166, though the three came out in the measured order. From the stack with no layer, which wasn't the check's zero, they were 0.05 V off. The measured values were interpolated or scaled from other doses, and the other elements and quantities are unchecked at this one. No measured shift was compared for Li.", "limits": "There is no silicon channel, gate metal or fixed charge, and the layer was put at the interface by hand. The potentials have no explicit long-range electrostatics. PET-MAD's energies favour large dipoles more than r²SCAN's do, so it probably exaggerates differences between layers. The slab's free faces can set its gap. The melt's height is fixed by an assumed volume for each oxide, which the added thickness mostly repeats.", "note": "This is one small glass. Its step scatters from glass to glass by 0.6 to 1.2 V, depending on the layer, so only the mean of many is a prediction. A state's shares are as the DFT code divides it among the atoms, and another division would give other shares.", "zero_of_the_shifts": "The blank only adds HfO₂ to HfO₂, which should shift nothing, yet its vacuum step lies 0.21 ± 0.05 V from that of the stack with no layer, for an unknown cause. So the zero of these shifts is unsure by about that much, and those from the blank were mostly more negative than the measured ones.", "threshold_shift_of_all_cells_V": {"mean": -0.721, "standard_error": 0.085, "cells": 127, "mean_from_the_stack_with_no_layer": -0.509}, "r2SCAN": {"vacuum_step_hafnia_less_silica_eV": -0.594, "slab_gap_eV": 4.086, "highest_filled_state_shares": {"O": 0.94, "Si": 0.0, "Hf": 0.06, "Li": 0.0}, "lowest_empty_state_shares": {"O": 0.66, "Si": 0.16, "Hf": 0.11, "Li": 0.07}, "threshold_shift_V": -1.108, "largest_force_left_eV_per_angstrom": 0.065, "dopants": {"Li": {"effective_coordination_number": 2.44, "oxygen_bond_angstrom": 1.888, "share_of_its_oxygens_on_Si": 0.55, "share_of_its_oxygens_on_Hf": 0.64}}, "Si_O_Si_bridges": 45, "oxygens_on_one_Si": 6, "O_O_bonds": 0}, "structure_from_the_learned_potentials": {"cell_angstrom": [10.5, 10.5, 27.0], "elements": "O Si Si O O Si Si O O Si O O Si O O O O O Si O O O O O O O O O Si O O Si O O O Si Si O O O Si O O O Si O O Si O O Si Si Si O Si O O O O Si O O Si Si Si O Si Si O O O O O O Hf O Hf Hf O O O O Hf Hf O Hf O O O O O O Hf Hf O O Hf Hf O O Hf O O Hf Hf O O O O Hf Hf O O Hf O O Hf O O O O O Hf O O Hf O Hf O Hf O O O O Hf O O O Hf O O O O Hf O Li Li O Li Li", "tags": "011101000001011010001111010101010000000011110111101000111001010111011001112211222121221112221211221122122221111211211122121212111222221211221121111111", "positions_angstrom": [[0.079, 10.281, 7.65], [7.503, 3.061, 11.561], [6.785, 5.667, 10.599], [1.111, 3.553, 9.804], [1.404, 2.57, 7.446], [6.437, 3.245, 8.999], [5.028, 10.358, 7.014], [2.867, 2.865, 5.336], [10.083, 4.404, 7.669], [9.795, 4.608, 6.058], [2.537, 8.238, 8.418], [7.612, 2.712, 9.971], [1.362, 2.436, 5.824], [2.156, 10.161, 14.551], [4.327, 0.202, 18.067], [9.0, 10.304, 5.491], [7.641, 6.89, 10.015], [5.268, 10.115, 8.593], [1.043, 3.939, 8.246], [8.203, 4.44, 5.707], [8.679, 9.169, 9.163], [5.569, 6.188, 11.514], [0.936, 1.897, 11.814], [0.688, 9.14, 10.145], [4.459, 1.349, 6.71], [10.017, 10.45, 12.247], [0.972, 0.906, 5.434], [6.666, 9.285, 10.756], [0.024, 10.211, 6.012], [9.104, 8.208, 11.564], [4.045, 9.175, 6.481], [4.739, 2.027, 10.99], [6.815, 3.069, 7.49], [0.403, 8.743, 5.491], [2.076, 5.134, 7.851], [9.358, 0.05, 8.702], [3.682, 5.298, 8.073], [0.218, 3.483, 5.297], [10.279, 6.094, 5.608], [7.656, 1.917, 5.371], [4.077, 6.68, 10.931], [1.03, 8.554, 12.809], [7.707, 4.716, 11.592], [3.319, 2.753, 11.368], [0.621, 7.326, 6.231], [3.815, 5.645, 9.674], [5.97, 2.596, 11.955], [5.167, 9.611, 10.159], [4.614, 0.404, 11.021], [2.228, 7.192, 6.02], [1.368, 8.746, 14.418], [4.264, 2.882, 6.182], [7.805, 0.562, 6.236], [8.265, 0.832, 7.781], [9.931, 1.349, 11.464], [5.099, 2.465, 9.476], [6.312, 4.829, 9.315], [6.435, 10.212, 6.232], [4.238, 3.925, 7.439], [0.044, 9.012, 11.635], [4.31, 6.599, 7.319], [0.99, 6.652, 10.191], [3.308, 7.849, 7.029], [1.763, 3.206, 11.271], [1.108, 7.812, 9.141], [9.751, 1.062, 9.9], [7.058, 3.302, 5.919], [7.975, 8.42, 10.384], [4.323, 8.247, 10.436], [5.545, 3.432, 5.302], [0.199, 7.421, 7.816], [8.806, 2.298, 12.149], [9.653, 3.744, 18.065], [9.958, 5.259, 15.995], [4.257, 3.737, 20.177], [0.375, 3.74, 21.651], [6.132, 9.02, 17.512], [6.463, 5.575, 14.591], [5.672, 5.492, 19.694], [3.142, 5.487, 19.889], [2.817, 0.236, 21.699], [7.52, 5.72, 16.197], [6.92, 1.986, 21.277], [0.571, 5.277, 17.616], [8.394, 5.488, 19.889], [6.921, 8.986, 21.277], [1.196, 4.44, 12.081], [6.94, 3.15, 17.011], [10.307, 6.482, 13.845], [8.066, 7.236, 21.701], [5.626, 3.74, 21.649], [5.67, 1.99, 19.692], [1.675, 5.853, 13.465], [1.672, 8.985, 21.279], [7.432, 3.92, 14.27], [9.693, 0.141, 18.043], [1.671, 5.486, 21.279], [4.258, 7.238, 20.178], [10.18, 7.228, 17.793], [9.5, 2.002, 15.96], [1.671, 1.986, 21.277], [0.375, 0.24, 21.65], [4.048, 1.955, 16.008], [9.508, 3.737, 20.177], [9.507, 7.239, 20.177], [0.375, 7.242, 21.653], [0.42, 1.991, 19.693], [2.339, 4.402, 14.567], [2.373, 8.69, 17.084], [8.995, 7.085, 15.553], [8.464, 3.743, 16.024], [3.144, 8.986, 19.889], [3.112, 6.501, 12.165], [5.526, 1.998, 17.605], [8.067, 0.236, 21.7], [1.533, 0.519, 17.115], [0.498, 9.108, 17.558], [4.314, 3.637, 18.036], [2.816, 7.234, 21.702], [3.143, 1.989, 19.888], [4.641, 5.595, 15.491], [8.393, 8.988, 19.889], [3.314, 0.024, 16.323], [2.817, 3.736, 21.703], [2.431, 5.792, 17.065], [9.507, 0.238, 20.176], [4.764, 9.029, 15.933], [3.295, 3.971, 16.28], [6.741, 0.386, 17.282], [4.256, 0.238, 20.176], [5.625, 0.242, 21.65], [0.422, 5.492, 19.695], [8.393, 1.988, 19.887], [5.624, 7.24, 21.652], [3.687, 7.242, 16.405], [0.422, 8.99, 19.693], [0.056, 8.745, 15.456], [7.636, 7.049, 14.006], [6.922, 5.486, 21.279], [5.672, 8.99, 19.694], [4.759, 7.419, 18.024], [7.819, 8.426, 16.633], [8.067, 3.736, 21.701], [0.197, 1.95, 17.542], [2.343, 7.476, 14.699], [1.343, 0.942, 13.491], [0.186, 5.221, 10.681], [1.553, 3.416, 17.151], [8.414, 0.27, 16.586], [8.898, 6.663, 12.722]]}, "structure_after_r2SCAN": {"cell_angstrom": [10.5, 10.5, 27.0], "elements": "O Si Si O O Si Si O O Si O O Si O O O O O Si O O O O O O O O O Si O O Si O O O Si Si O O O Si O O O Si O O Si O O Si Si Si O Si O O O O Si O O Si Si Si O Si Si O O O O O O Hf O Hf Hf O O O O Hf Hf O Hf O O O O O O Hf Hf O O Hf Hf O O Hf O O Hf Hf O O O O Hf Hf O O Hf O O Hf O O O O O Hf O O Hf O Hf O Hf O O O O Hf O O O Hf O O O O Hf O Li Li O Li Li", "tags": "011101000001011010001111010101010000000011110111101000111001010111011001112211222121221112221211221122122221111211211122121212111222221211221121111111", "positions_angstrom": [[0.079, 10.281, 7.65], [7.564, 3.021, 11.594], [6.849, 5.646, 10.597], [1.141, 3.534, 9.803], [1.404, 2.57, 7.446], [6.494, 3.228, 9.016], [5.028, 10.358, 7.014], [2.867, 2.865, 5.336], [10.083, 4.404, 7.669], [9.795, 4.608, 6.058], [2.537, 8.238, 8.418], [7.671, 2.705, 9.988], [1.362, 2.436, 5.824], [2.458, 10.052, 14.478], [4.774, -0.028, 17.933], [9.0, 10.304, 5.491], [7.73, 6.85, 10.012], [5.268, 10.115, 8.593], [1.043, 3.939, 8.246], [8.203, 4.44, 5.707], [8.702, 9.157, 9.157], [5.632, 6.205, 11.472], [1.008, 1.815, 11.793], [0.723, 9.138, 10.119], [4.459, 1.349, 6.71], [10.039, 10.393, 12.242], [0.972, 0.906, 5.434], [6.707, 9.227, 10.74], [0.024, 10.211, 6.012], [9.186, 8.172, 11.553], [4.045, 9.175, 6.481], [4.8, 1.985, 10.99], [6.815, 3.069, 7.49], [0.403, 8.743, 5.491], [2.076, 5.134, 7.851], [9.358, 0.05, 8.702], [3.682, 5.298, 8.073], [0.218, 3.483, 5.297], [10.279, 6.094, 5.608], [7.656, 1.917, 5.371], [4.14, 6.658, 10.901], [1.194, 8.584, 12.743], [7.716, 4.682, 11.625], [3.376, 2.709, 11.337], [0.621, 7.326, 6.231], [3.856, 5.617, 9.659], [6.03, 2.531, 11.967], [5.208, 9.581, 10.154], [4.67, 0.365, 11.028], [2.228, 7.192, 6.02], [1.653, 8.645, 14.321], [4.264, 2.882, 6.182], [7.805, 0.562, 6.236], [8.265, 0.832, 7.781], [9.992, 1.289, 11.464], [5.164, 2.436, 9.481], [6.373, 4.813, 9.314], [6.435, 10.212, 6.232], [4.238, 3.925, 7.439], [0.129, 8.983, 11.626], [4.31, 6.599, 7.319], [1.006, 6.641, 10.179], [3.308, 7.849, 7.029], [1.815, 3.133, 11.256], [1.116, 7.806, 9.139], [9.785, 1.042, 9.896], [7.058, 3.302, 5.919], [8.04, 8.383, 10.388], [4.345, 8.228, 10.412], [5.545, 3.432, 5.302], [0.199, 7.421, 7.816], [8.878, 2.249, 12.135], [10.073, 3.525, 17.924], [10.423, 5.042, 15.834], [4.701, 3.517, 20.054], [0.819, 3.52, 21.528], [6.498, 8.842, 17.396], [6.862, 5.352, 14.572], [6.116, 5.272, 19.571], [3.587, 5.267, 19.766], [3.261, 0.016, 21.576], [7.959, 5.465, 16.149], [7.364, 1.766, 21.154], [0.987, 5.065, 17.495], [8.838, 5.267, 19.766], [7.365, 8.766, 21.154], [1.265, 4.348, 12.105], [7.439, 2.879, 16.935], [10.588, 6.443, 13.778], [8.51, 7.015, 21.578], [6.07, 3.52, 21.526], [6.114, 1.77, 19.569], [1.918, 5.667, 13.504], [2.116, 8.764, 21.156], [7.812, 3.692, 14.195], [10.105, -0.051, 17.913], [2.115, 5.266, 21.157], [4.702, 7.017, 20.055], [10.573, 7.014, 17.662], [10.025, 1.809, 15.768], [2.115, 1.766, 21.154], [0.82, 0.02, 21.528], [4.476, 1.747, 15.885], [9.953, 3.517, 20.054], [9.952, 7.018, 20.054], [0.819, 7.021, 21.53], [0.865, 1.771, 19.571], [2.698, 4.161, 14.468], [2.772, 8.495, 16.968], [9.373, 6.894, 15.515], [8.92, 3.513, 15.912], [3.588, 8.766, 19.766], [3.165, 6.41, 12.11], [5.964, 1.781, 17.479], [8.511, 0.016, 21.577], [1.99, 0.318, 17.089], [0.916, 8.914, 17.464], [4.762, 3.431, 17.9], [3.26, 7.014, 21.579], [3.587, 1.769, 19.765], [5.011, 5.388, 15.382], [8.837, 8.768, 19.766], [3.72, -0.169, 16.191], [3.261, 3.516, 21.58], [2.828, 5.594, 16.936], [9.951, 0.018, 20.053], [5.142, 8.826, 15.787], [3.71, 3.764, 16.176], [7.162, 0.176, 17.101], [4.7, 0.018, 20.053], [6.069, 0.021, 21.527], [0.866, 5.271, 19.572], [8.838, 1.768, 19.764], [6.069, 7.02, 21.53], [4.067, 7.059, 16.275], [0.866, 8.77, 19.57], [0.383, 8.632, 15.403], [7.942, 6.869, 13.999], [7.366, 5.266, 21.156], [6.116, 8.77, 19.571], [5.134, 7.209, 17.885], [8.176, 8.204, 16.565], [8.511, 3.516, 21.579], [0.636, 1.738, 17.431], [2.623, 7.359, 14.588], [1.429, 0.949, 13.645], [0.322, 5.186, 10.739], [1.99, 3.212, 17.076], [8.842, 0.045, 16.411], [9.152, 6.612, 12.678]]}, "run_times": ["melt and quench of 2 cells with the learned potential PET-MAD, 64 runs (150 atoms): 2,123 to 4,184 s each on 4 vCPUs (AMD EPYC, Intel Xeon).", "r²SCAN relaxation, 127 runs (150 atoms): 63 to 584 s each on 16 vCPUs (AMD EPYC, Intel Xeon).", "HSE06 single point, 4 runs (150 atoms): 293 to 664 s each on 16 vCPUs (AMD EPYC)."]}